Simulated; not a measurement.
{"material": "amorphous SiO₂/largely crystalline HfO₂ with an oxide layer of 50% Dy and 50% La", "family": "dipole layers between amorphous silica and largely crystalline hafnia", "design": {"dopant": "La", "codopant": "Dy", "share": 50}, "added_cations_1e14_per_cm2": {"Dy": 3.63, "La": 3.63}, "method": "Learned potentials made this structure. NEP89 quenched the two films, and PET-MAD relaxed them, and then, with every mass set to 25 u, melted the middle of the stack at 5000 K, held it at 3200 K for 4.5 ps, cooled it to 1400 K in 9 ps and then to 100 K, and relaxed it. r²SCAN in our DFT code at 500 eV (PAW, Γ point, dipole correction) then relaxed it for up to 12 steps, towards 0.12 eV/Å. Atoms tagged 0 stayed where the potentials put them, and those tagged 2 moved as one body. The undoped stacks' and crystalline oxides' values were calculated beforehand in our DFT code, with the same PAW files. A threshold shift is the vacuum step of a blank, which is the same stack with a layer of HfO₂, less this stack's. The learned potential is poor for open 4f shells, so it melted Y in place of Dy, and only the DFT relaxation tells the two apart. There Dy is trivalent, with its 4f electrons held in the core, so their levels are left out of the gap.", "check_against_measurements": "This method missed its check: for six elements, differences between mean shifts were 0.32 V off, where 0.25 was allowed and predicting no change gives 0.44. That supports a large change's direction, and not its size. The other quantities are unchecked. Measured with Dy alone, in other stacks: about −0.25 V from a 1 nm cap, of which an unknown share reached the interface (Van Elshocht et al., Journal of Vacuum Science and Technology B 27, 209, 2009).", "limits": "There is no silicon channel, gate metal or fixed charge, and the layer was put at the interface by hand. The potentials have no explicit long-range electrostatics. PET-MAD's energies favour large dipoles more than r²SCAN's do, so it probably exaggerates differences between layers. The slab's free faces can set its gap. The melt's height is fixed by an assumed volume for each oxide, which the added thickness mostly repeats.", "note": "This is one small glass. Its step scatters from glass to glass by 0.6 to 1.2 V, depending on the layer, so only the mean of many is a prediction. A state's shares are as our DFT code divides it among the atoms, and another division would give other shares.", "caution": "Some of these results are doubtful; see the notes after them.", "zero_of_the_shifts": "The blank only adds HfO₂ to HfO₂, which should shift nothing, yet its vacuum step lies 0.26 ± 0.05 V from that of the stack with no layer, for an unknown cause. So the zero of these shifts is unsure by about that much, and those from the blank were mostly more negative than the measured ones.", "threshold_shift_of_all_cells_V": {"mean": -0.479, "standard_error": 0.073, "cells": 128, "mean_from_the_stack_with_no_layer": -0.215}, "r2SCAN": {"vacuum_step_hafnia_less_silica_eV": -0.171, "slab_gap_eV": 3.836, "highest_filled_state_shares": {"Si": 0.0, "O": 0.96, "Hf": 0.04, "Dy": 0.0, "La": 0.0}, "lowest_empty_state_shares": {"Si": 0.03, "O": 0.53, "Hf": 0.06, "Dy": 0.2, "La": 0.19}, "threshold_shift_V": -1.309, "largest_force_left_eV_per_angstrom": 0.09, "dopants": {"Dy": {"effective_coordination_number": 4.78, "oxygen_bond_angstrom": 2.216, "share_of_its_oxygens_on_Si": 0.47, "share_of_its_oxygens_on_Hf": 0.47}, "La": {"effective_coordination_number": 5.76, "oxygen_bond_angstrom": 2.452, "share_of_its_oxygens_on_Si": 0.54, "share_of_its_oxygens_on_Hf": 0.46}}, "Si_O_Si_bridges": 42, "oxygens_on_one_Si": 12, "O_O_bonds": 0}, "structure_from_the_learned_potentials": {"cell_angstrom": [10.5, 10.5, 29.0], "elements": "Si O Si O O O O O O Si O O Si O O O Si O O O Si O O O Si O O O O O Si O Si Si Si Si Si Si O O O O O Si Si O O O Si O O Si O Si Si O O Si O Si O O O O Si O O O O O Si O O Hf O O O O O O O O Hf Hf O Hf O O Hf O O O O O O O O O Hf Hf Hf Hf Hf Hf Hf O Hf O O O O O Hf Hf Hf Hf O O O Hf O O O Hf O O O Hf O O O O O Hf Hf O O O O Hf O Hf O O O Dy O La La O O La La O O O Dy O O Dy O O Dy O", "tags": "00101001100001000111111100000101000011100011011011010110011001000110111021122122111211212121211222121211122111121121221122221122221212211212122111111111111111111111", "positions_angstrom": [[4.132, 8.754, 5.812], [2.688, 8.373, 5.11], [0.886, 8.526, 12.438], [7.721, 10.191, 6.173], [10.054, 8.403, 11.545], [3.812, 10.216, 6.42], [1.936, 1.716, 5.931], [4.041, 3.283, 10.015], [3.499, 5.685, 11.486], [5.612, 3.394, 6.524], [0.353, 2.418, 8.02], [10.269, 0.332, 6.526], [8.254, 7.881, 8.348], [9.157, 2.795, 10.25], [8.756, 3.938, 7.783], [3.432, 5.638, 8.23], [9.342, 2.672, 8.614], [2.321, 1.546, 10.756], [1.3, 3.263, 14.424], [4.779, 0.826, 10.273], [4.584, 6.659, 10.726], [5.479, 5.616, 9.86], [7.215, 1.08, 11.204], [1.444, 6.341, 9.928], [0.407, 1.832, 6.482], [3.043, 1.366, 8.2], [9.001, 9.326, 8.33], [4.945, 4.82, 6.101], [0.233, 7.231, 5.432], [1.319, 4.415, 11.822], [9.237, 6.753, 5.87], [3.686, 7.636, 9.76], [8.638, 3.799, 6.156], [2.546, 6.866, 8.855], [3.883, 5.871, 6.675], [1.753, 7.31, 5.958], [1.866, 5.853, 11.432], [5.647, 0.905, 11.674], [5.387, 7.466, 11.844], [9.83, 2.774, 5.655], [2.514, 5.866, 5.78], [5.71, 3.415, 8.128], [0.89, 9.006, 13.985], [1.786, 0.618, 12.003], [7.04, 8.724, 5.954], [5.335, 2.13, 12.671], [0.303, 1.133, 12.319], [8.46, 1.379, 8.136], [5.464, 4.009, 9.612], [8.529, 6.431, 12.459], [4.424, 7.41, 6.7], [8.607, 7.677, 11.439], [5.634, 8.903, 5.15], [4.478, 5.145, 15.332], [7.787, 2.595, 11.211], [9.16, 6.843, 7.493], [8.917, 5.226, 5.442], [3.548, 1.726, 9.718], [8.193, 7.361, 9.876], [3.354, 1.25, 6.632], [6.888, 8.104, 7.476], [6.68, 3.55, 10.552], [7.098, 3.296, 5.859], [4.581, 2.198, 6.12], [8.854, 0.055, 7.286], [2.736, 0.923, 13.295], [6.429, 8.314, 14.219], [1.863, 7.658, 7.577], [5.85, 6.0, 15.324], [4.854, 3.586, 15.039], [6.169, 8.646, 12.667], [8.114, 7.74, 5.208], [9.096, 1.479, 23.835], [8.599, 1.55, 18.414], [1.688, 6.723, 18.297], [6.287, 1.477, 23.886], [9.097, 4.982, 23.833], [10.123, 2.798, 17.809], [1.357, 3.228, 22.074], [3.853, 8.478, 23.836], [4.225, 9.964, 18.132], [4.851, 4.841, 19.656], [2.765, 8.593, 18.391], [10.392, 10.226, 23.462], [9.971, 8.384, 19.962], [6.335, 3.315, 19.752], [3.848, 1.484, 23.831], [7.986, 1.246, 16.406], [7.725, 1.479, 22.363], [2.852, 1.607, 16.49], [3.888, 6.727, 21.877], [2.242, 1.492, 20.21], [9.103, 8.48, 23.836], [0.343, 0.933, 15.759], [7.605, 3.446, 18.146], [3.844, 4.982, 23.837], [6.286, 4.977, 23.887], [3.882, 3.235, 21.877], [9.216, 4.745, 17.554], [5.142, 6.728, 23.462], [8.302, 8.234, 18.605], [2.476, 4.979, 22.361], [0.835, 3.141, 19.838], [0.394, 6.574, 19.885], [3.206, 5.254, 18.648], [6.608, 3.229, 22.073], [10.394, 6.728, 23.458], [8.209, 3.018, 12.73], [9.488, 6.651, 18.227], [0.472, 4.791, 16.524], [4.96, 2.307, 18.736], [9.134, 3.227, 21.879], [5.937, 6.621, 19.959], [1.148, 2.769, 16.35], [7.724, 4.979, 22.362], [3.368, 1.272, 18.448], [9.136, 10.227, 21.878], [1.038, 4.979, 23.884], [9.593, 7.666, 15.44], [0.447, 10.14, 19.981], [1.037, 1.477, 23.89], [6.294, 8.48, 23.888], [6.611, 10.227, 22.07], [5.137, 3.229, 23.46], [7.178, 8.308, 20.238], [9.312, 10.113, 18.242], [6.612, 6.73, 22.076], [5.144, 10.227, 23.461], [1.361, 10.229, 22.074], [3.887, 10.225, 21.879], [6.787, 6.806, 18.174], [9.137, 6.73, 21.876], [8.351, 4.641, 15.663], [2.48, 8.48, 22.362], [2.473, 1.479, 22.363], [7.273, 5.087, 20.314], [7.466, 8.938, 16.878], [1.363, 6.73, 22.068], [2.743, 8.45, 16.274], [10.388, 3.227, 23.462], [1.981, 8.534, 20.273], [7.729, 8.479, 22.364], [1.044, 8.477, 23.885], [4.237, 7.213, 18.848], [2.178, 3.353, 18.281], [2.178, 10.409, 15.188], [3.316, 5.531, 14.274], [3.412, 3.36, 13.081], [1.334, 6.689, 15.417], [5.368, 10.03, 12.483], [1.561, 10.253, 18.314], [7.045, 2.847, 15.058], [5.463, 8.023, 16.594], [1.46, 6.98, 12.544], [1.986, 5.018, 20.302], [10.089, 4.714, 19.582], [7.96, 6.588, 14.549], [10.142, 1.498, 19.928], [7.596, 8.844, 11.944], [9.205, 9.897, 15.9], [3.747, 5.394, 16.758], [1.862, 9.536, 11.613], [10.402, 3.123, 12.76], [7.452, 1.633, 20.096]]}, "structure_after_r2SCAN": {"cell_angstrom": [10.5, 10.5, 29.0], "elements": "Si O Si O O O O O O Si O O Si O O O Si O O O Si O O O Si O O O O O Si O Si Si Si Si Si Si O O O O O Si Si O O O Si O O Si O Si Si O O Si O Si O O O O Si O O O O O Si O O Hf O O O O O O O O Hf Hf O Hf O O Hf O O O O O O O O O Hf Hf Hf Hf Hf Hf Hf O Hf O O O O O Hf Hf Hf Hf O O O Hf O O O Hf O O O Hf O O O O O Hf Hf O O O O Hf O Hf O O O Dy O La La O O La La O O O Dy O O Dy O O Dy O", "tags": "00101001100001000111111100000101000011100011011011010110011001000110111021122122111211212121211222121211122111121121221122221122221212211212122111111111111111111111", "positions_angstrom": [[4.132, 8.754, 5.812], [2.688, 8.373, 5.11], [0.733, 8.383, 12.275], [7.721, 10.191, 6.173], [9.975, 8.201, 11.3], [3.812, 10.216, 6.42], [1.936, 1.716, 5.931], [4.012, 3.237, 10.015], [3.433, 5.624, 11.376], [5.612, 3.394, 6.524], [0.353, 2.418, 8.02], [10.269, 0.332, 6.526], [8.254, 7.881, 8.348], [9.119, 2.784, 10.236], [8.756, 3.938, 7.783], [3.432, 5.638, 8.23], [9.342, 2.672, 8.614], [2.338, 1.438, 10.734], [1.16, 3.058, 14.183], [4.796, 0.767, 10.154], [4.543, 6.602, 10.694], [5.463, 5.576, 9.839], [7.202, 0.98, 11.077], [1.41, 6.32, 9.864], [0.407, 1.832, 6.482], [3.043, 1.366, 8.2], [9.001, 9.326, 8.33], [4.945, 4.82, 6.101], [0.233, 7.231, 5.432], [1.241, 4.298, 11.637], [9.237, 6.753, 5.87], [3.69, 7.633, 9.746], [8.638, 3.799, 6.156], [2.546, 6.866, 8.855], [3.883, 5.871, 6.675], [1.753, 7.31, 5.958], [1.804, 5.751, 11.348], [5.641, 0.794, 11.562], [5.362, 7.338, 11.843], [9.83, 2.774, 5.655], [2.514, 5.866, 5.78], [5.71, 3.415, 8.128], [0.56, 8.917, 13.781], [1.693, 0.433, 11.875], [7.04, 8.724, 5.954], [5.321, 1.981, 12.594], [0.209, 0.986, 12.073], [8.46, 1.379, 8.136], [5.428, 3.979, 9.608], [8.411, 6.267, 12.326], [4.424, 7.41, 6.7], [8.512, 7.527, 11.342], [5.634, 8.903, 5.15], [4.22, 5.008, 15.054], [7.723, 2.508, 11.152], [9.16, 6.843, 7.493], [8.917, 5.226, 5.442], [3.548, 1.68, 9.701], [8.044, 7.258, 9.8], [3.354, 1.25, 6.632], [6.888, 8.104, 7.476], [6.629, 3.494, 10.542], [7.098, 3.296, 5.859], [4.581, 2.198, 6.12], [8.854, 0.055, 7.286], [2.606, 0.673, 13.195], [6.409, 8.29, 14.127], [1.863, 7.658, 7.577], [5.54, 5.924, 14.982], [4.635, 3.45, 14.846], [6.143, 8.565, 12.576], [8.114, 7.74, 5.208], [8.782, 1.199, 23.476], [8.35, 1.269, 18.107], [1.413, 6.478, 17.954], [5.973, 1.197, 23.526], [8.783, 4.702, 23.473], [9.875, 2.541, 17.54], [1.043, 2.948, 21.714], [3.539, 8.198, 23.477], [3.983, 9.702, 17.78], [4.596, 4.564, 19.284], [2.512, 8.313, 18.072], [10.078, 9.946, 23.102], [9.698, 8.133, 19.663], [6.066, 3.035, 19.406], [3.534, 1.204, 23.472], [7.766, 0.98, 16.102], [7.411, 1.199, 22.003], [2.633, 1.392, 16.2], [3.574, 6.447, 21.517], [1.954, 1.21, 19.853], [8.789, 8.2, 23.476], [0.101, 0.733, 15.506], [7.338, 3.147, 17.803], [3.53, 4.702, 23.477], [5.972, 4.697, 23.527], [3.568, 2.955, 21.517], [8.946, 4.476, 17.298], [4.828, 6.448, 23.103], [8.066, 7.986, 18.295], [2.162, 4.7, 22.001], [0.559, 2.872, 19.509], [0.118, 6.327, 19.565], [2.936, 5.0, 18.334], [6.294, 2.949, 21.713], [10.08, 6.448, 23.098], [8.13, 2.883, 12.67], [9.22, 6.379, 17.946], [0.186, 4.527, 16.244], [4.719, 2.037, 18.354], [8.82, 2.947, 21.519], [5.686, 6.346, 19.598], [0.913, 2.527, 16.087], [7.41, 4.699, 22.002], [3.127, 1.007, 18.134], [8.822, 9.947, 21.519], [0.724, 4.699, 23.524], [9.38, 7.42, 15.261], [0.186, 9.886, 19.608], [0.723, 1.198, 23.53], [5.98, 8.2, 23.528], [6.297, 9.948, 21.71], [4.823, 2.949, 23.1], [6.895, 8.045, 19.89], [9.141, 9.859, 17.926], [6.298, 6.45, 21.716], [4.83, 9.947, 23.101], [1.047, 9.949, 21.714], [3.573, 9.945, 21.52], [6.538, 6.566, 17.816], [8.823, 6.45, 21.516], [8.059, 4.461, 15.438], [2.166, 8.2, 22.003], [2.159, 1.199, 22.003], [7.012, 4.805, 19.943], [7.239, 8.787, 16.652], [1.049, 6.45, 21.708], [2.536, 8.17, 15.964], [10.074, 2.947, 23.103], [1.692, 8.262, 19.922], [7.415, 8.199, 22.004], [0.73, 8.197, 23.526], [3.98, 6.963, 18.558], [1.937, 3.108, 17.968], [1.937, 10.155, 15.043], [3.058, 5.29, 13.97], [3.251, 3.118, 12.91], [1.104, 6.413, 15.205], [5.316, 9.912, 12.321], [1.334, 9.983, 17.934], [6.798, 2.614, 14.86], [5.222, 7.911, 16.338], [1.338, 6.855, 12.461], [1.711, 4.766, 19.955], [9.823, 4.448, 19.298], [7.734, 6.38, 14.388], [9.864, 1.231, 19.632], [7.574, 8.747, 11.864], [8.977, 9.652, 15.575], [3.428, 5.259, 16.44], [1.756, 9.36, 11.457], [10.304, 2.977, 12.534], [7.158, 1.342, 19.75]]}, "notes_on_the_results": {"known_limit": "Where our DFT code holds a lanthanide's 4f shell in the core, it uses pslibrary's PAW files with an added f projector. That projector was set by agreement with VASP, so a repeat in VASP isn't wholly independent. "}, "run_times": ["melt and quench of 2 cells with the learned potential PET-MAD, 64 runs (164 atoms): 2,774 to 5,912 s each on 4 vCPUs (AMD EPYC, Intel Xeon).", "r²SCAN relaxation in our DFT code, 128 runs (164 atoms): 111 to 2,070 s each on 16 vCPUs (AMD EPYC, Intel Xeon).", "HSE06 single point in our DFT code, 4 runs (164 atoms): 469 to 1,177 s each on 16 vCPUs (AMD EPYC, Intel Xeon)."]}